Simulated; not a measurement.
{"formula": "CaScCu2Ge2", "space_group": "P-3m1", "property": "relaxed structure and formation energy", "method": {"name": "r²SCAN", "program": "dft", "known_error": "On alloys and other crystals with few anions or none in our tests, it missed measured formation enthalpies by 0.05 eV per atom and volumes by 1.5% on average. Its competing phases and elements may have used any of our builds. Put on one zero, their energies agreed within 0.13 meV per atom in nine of ten, but about one magnetic run in fifty ended in another state."}, "notes": ["A learned potential took the relaxation's first steps, and DFT finished it. No distortion of lower symmetry was looked for, except any that an order of spins or orbitals brings, so the crystal may be unstable against one.", "The hull is built from a list of measured and predicted phases of these elements, in the same method. Most of those were relaxed by a learned potential and then loosely by DFT, which in a few left the potential's cell as it was.", "In our tests the cohesive energies of 22 transition metals missed by 0.4 eV per atom on average, and a compound carries its elements' errors in proportion.", "The states at the Fermi level are averaged over about 0.1 eV.", "The formation energy is relative to fcc Ca, hcp Sc (ferromagnetic in r²SCAN, unlike the real metal; the moments lower that metal by about 40 meV per Sc atom), fcc Cu and diamond Ge.", "Our list of phases has no other structure of this formula, so none was compared."], "values": {"formation_energy_eV_per_atom": -0.615, "energy_above_hull_meV_per_atom": 0, "cohesive_energy_eV_per_atom": 4.23, "band_gap_eV": 0.0, "states_at_fermi_level_per_eV_per_atom": 0.46, "unenhanced_sommerfeld_coefficient_mJ_per_K2_per_mol_of_atoms": 1.08, "density_g_per_cm3": 5.44, "volume_Å3_per_atom": 18.19, "magnetic_order": "none", "dimensions_of_bonding": 3, "is_polar": false, "nearest_neighbours_Å": {"Cu–Ge": 2.44, "Sc–Cu": 2.79, "Ca–Ge": 3.17}, "neighbours": {"Ca": "6 Ge at 3.17 Å, 6 Cu at 3.27 Å and 2 Sc at 3.55 Å", "Sc": "6 Cu at 2.79 Å, 6 Ge at 2.87 Å and 2 Ca at 3.55 Å", "Cu": "4 Ge (3 at 2.44 and 1 at 2.88 Å), 3 Sc at 2.79 Å and 3 Ca at 3.27 Å", "Ge": "4 Cu (3 at 2.44 and 1 at 2.88 Å), 3 Sc at 2.87 Å and 3 Ca at 3.17 Å"}, "shortest_distances_of_other_pairs_Å": {"Cu–Cu": 3.65, "Ge–Ge": 3.9}, "lowest_mixture_of_other_formulas": [{"formula": "CaCuGe", "space_group": "Pnma", "share_of_atoms": 0.5, "formation_energy_eV_per_atom": -0.515, "structure_is_from": "the Materials Project"}, {"formula": "ScCuGe", "space_group": "P-62m", "share_of_atoms": 0.5, "formation_energy_eV_per_atom": -0.706, "structure_is_from": "the Materials Project"}], "energy_above_that_mixture_meV_per_atom": -5}, "structure": {"cell": {"a": 4.214, "c": 7.098}, "sites": [["Ca", "1a", 0, 0, 0], ["Sc", "1b", 0, 0, 0.5], ["Cu", "2d", "1/3", "2/3", 0.3082], ["Ge", "2d", "1/3", "2/3", 0.7146]], "relaxed_in": "r²SCAN", "before_relaxation": {"source": "a calculated one from the Alexandria database", "space_group": "P-3m1", "cell": {"a": 4.25, "c": 7.13}, "sites": [["Ca", "1a", 0, 0, 0], ["Sc", "1b", 0, 0, 0.5], ["Cu", "2d", "1/3", "2/3", 0.3044], ["Ge", "2d", "1/3", "2/3", 0.7144]]}}, "notes_on_the_results": {"notes": ["The relaxed crystal is itself among the listed phases, one from Alexandria.", "No lower state came from starting with parallel spins."]}, "run_times": {"relaxation_and_ground_state": ["The learned potential PET-MAD, first guess at the structure, which DFT may not use (6 atoms): 8 s on 4 vCPUs (AMD EPYC).", "r²SCAN single point, 5 runs (6 atoms): from 7 s (375 k-points, light settings) to 15 s (972 k-points) on 4 vCPUs (Intel Xeon), summing to 55 s.", "r²SCAN relaxation (6 atoms, 450 k-points, 5 steps): 10 s on 4 vCPUs (Intel Xeon).", "r²SCAN single point with band energies (6 atoms, 450 k-points, bands at 231 k-points): 21 s on 4 vCPUs (Intel Xeon).", "Together these used 6.3 vCPU-minutes."]}}